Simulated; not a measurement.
{"formula": "TiNi15Ge4", "space_group": "P4/mmm", "property": "plasma frequency and Fermi velocity", "method": {"name": "r²SCAN", "program": "The DFT code and BoltzTraP2 26.3.1", "known_error": "In our tests on 28 metals, its plasma frequencies missed the measured ones by 13% in the median and were mostly too high, most of all in the magnets Fe and FeSn, at 1.7 and 2.6 times the measured."}, "notes": ["BoltzTraP2 interpolated the bands from 112 irreducible k-points. The sums over the Fermi surface are at 300 K, without spin–orbit coupling. The plasma frequency is Drude's, unscreened. All electrons are taken to have one mean free path λ, which isn't calculated. Correlations that make electrons heavier are left out."], "structure": {"cell": {"a": 3.544, "c": 17.666}, "sites": [["Ti", "1a", 0, 0, 0], ["Ni", "1c", 0.5, 0.5, 0], ["Ni", "2e", 0, 0.5, 0.5], ["Ni", "2h", 0.5, 0.5, 0.2014], ["Ni", "2h", 0.5, 0.5, 0.4002], ["Ni", "4i", 0, 0.5, 0.1013], ["Ni", "4i", 0, 0.5, 0.3005], ["Ge", "2g", 0, 0, 0.201], ["Ge", "2g", 0, 0, 0.4004]], "relaxed_in": "r²SCAN", "starting_structure": "a calculated one from the Alexandria database"}, "values": {"plasma_frequency_eV": 1.68, "rms_fermi_velocity_1e5_m_per_s": 1.46, "resistivity_times_mean_free_path_1e-16_ohm_m2": 29.0, "lowest_plasma_frequency_eV": 1.4, "highest_plasma_frequency_eV": 1.81, "resistivity_times_mean_free_path_along_best_axis_1e-16_ohm_m2": 26.2, "resistivity_times_mean_free_path_along_worst_axis_1e-16_ohm_m2": 36.6}, "ground_state": {"method": "r²SCAN", "program": "dft", "energy_above_hull_meV_per_atom": 1, "magnetic_order": "none"}, "notes_on_the_results": {"notes": ["The plasma frequency is 1.81 eV in the ab plane and 1.40 along c, with a root mean square of 1.68. On their own k-mesh, these sums have 0.56 states per eV and atom at the Fermi level.", "The resistivity times λ is 26.2 × 10⁻¹⁶ Ω m² in the ab plane and 36.6 along c, with a harmonic mean of 29.0."]}, "run_times": {"this_property": ["r²SCAN single point with band energies, 4 runs (20 atoms, 256 k-points): from 12 s (bands at 45 k-points) to 45 s (bands at 160 k-points) on 16 vCPUs (Intel Xeon), summing to 2.1 min.", "BoltzTraP2, band interpolation and Boltzmann transport, 2 runs (20 atoms): 4 s (17 bands, 45 irreducible k-points) and 4 s (18 bands, 112 irreducible k-points) on 4 vCPUs (AMD EPYC).", "Together these used 34 vCPU-minutes."]}}